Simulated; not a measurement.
{"formula": "CaAgSeI", "space_group": "R-3m", "property": "refractive index and optical absorption", "method": {"name": "r²SCAN+rVV10 by independent particles, moved to HSE06's gap, without excitons, local fields, phonons or spin–orbit coupling", "program": "dft", "known_error": "In our tests on 54 crystals with direct gaps over 1.2 eV, it missed the refractive index measured below the gap by 3% on average, while Abbe numbers were about a quarter too high, and absorption near the edge was often only half the measured."}, "notes": ["Local fields would lower the index and the absorption most for light polarised perpendicular to its layers. In our tests on four layered semiconductors, that index less the one within the layers was 0.2 to 0.6 too high, so a large birefringence may be half the real one, and a small one many times too small or of the wrong sign.", "The onsets share the error of HSE06's gap. In our tests on 80 compounds of Cu or Ag, HSE06 missed the measured gap by 0.35 eV on average, and was usually too narrow.", "The remaining notes are on the crystal's structure and ground state.", "r²SCAN+rVV10 puts Cu's and Ag's filled d levels too high, so such a compound's gap is typically 0.6 to 1.1 eV too narrow, and can close."], "caution": "Some of these results are doubtful; see the notes after them.", "structure": {"cell": {"a": 4.351, "c": 42.385}, "sites": [["Ag", "6c", 0, 0, 0.1855], ["Ca", "6c", 0, 0, 0.4175], ["Se", "6c", 0, 0, 0.1212], ["I", "6c", 0, 0, 0.2924]], "relaxed_in": "r²SCAN+rVV10", "starting_structure": "a calculated one from the Alexandria database"}, "values": {"refractive_index_at_long_wavelengths": 2.28, "electronic_permittivity": 5.22, "refractive_index_at_589_nm": 2.43, "refractive_index_at_589_nm_by_polarisation": {"across c": 2.42, "along c": 2.46}, "birefringence_at_long_wavelengths": 0.024, "birefringence_at_589_nm": 0.036, "abbe_number": null, "onset_of_direct_absorption_at_1_per_μm_eV": 2.57, "onset_above_band_gap_eV": 0.07, "onset_of_direct_absorption_at_10_per_μm_eV": 3.78, "direct_absorption_at_589_nm_per_μm": 0, "efficiency_of_an_ideal_solar_cell_0.5_μm_thick_by_direct_absorption_percent": 10.8}, "ground_state": {"method": "r²SCAN+rVV10", "program": "dft", "energy_above_hull_meV_per_atom": 20, "magnetic_order": "none"}, "notes_on_the_results": {"notes": ["Every transition is moved up by 0.54 eV, which makes the least direct gap 2.55 eV, as in HSE06. The band gap in HSE06 is 2.50 eV, and without phonons nothing is absorbed between the two.", "The transition across r²SCAN+rVV10's least direct gap, at Γ, is allowed: its Kane energy 2|p|²/m is 1.21 eV, as a mean over polarisations (0.00 across c and 3.6 along c). Another strong transition lies only 0.03 eV higher, and isn't counted.", "The polarisations' onsets lie close together: their spread, from where one reaches 1 per μm to where all do, is 0.04 eV.", "Up to 10 eV, the mean ε₂, smoothed by 0.1 eV, has peaks of 6.8 at 5.3 eV, 8.6 at 6.1 eV and 6.5 at 7.9 eV.", "The mean index rises by 0.2215 from 656 to 486 nm, for an Abbe number of 6.5, which doesn't count, since the crystal absorbs at or near those wavelengths.", "Sunlight (AM1.5G) offers 6.1 mA/cm² above the band gap of 2.50 eV, of which a film 500 nm thick on a mirror, with no reflection at its front, absorbs 5.3. With only the radiative loss of a perfect absorber with that gap, a film's efficiency would be 10.8%.", "Spin–orbit coupling, which is left out, narrows the least direct gap by 0.15 eV, and may move the onsets by as much."]}, "run_times": {"this_property": ["HSE06 single point with band energies (8 atoms, 49 k-points, bands at 4 k-points): 29 s on 16 vCPUs (Intel Xeon).", "r²SCAN+rVV10 single point with independent-particle optics (8 atoms, 100 k-points, 114 bands, k·p interpolation between the k-points): 70 s on 4 vCPUs (Intel Xeon).", "r²SCAN+rVV10 single point with independent-particle optics (8 atoms, 100 k-points, 1 k-point for the optics, 26 empty bands): 39 s on 4 vCPUs (Intel Xeon).", "Together these used 15 vCPU-minutes."]}}